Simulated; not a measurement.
{"formula": "HfAgAu", "space_group": "I4mm", "property": "magnetic ground state among collinear orders", "method": {"name": "r²SCAN", "program": "dft", "known_error": "On metals with no moment on V to Ni or in an f shell in our tests, it told rightly whether a magnet has a net moment or is an antiferromagnet in 4 of 7, gave moments to 7 of 18 that have no magnetic order, and made weak magnets' moments several times too large. Its competing phases and elements may have used any of our builds. Put on one zero, their energies agreed within 0.13 meV per atom in nine of ten, but about one magnetic run in fifty ended in another state."}, "notes": ["The moments are spins alone, and a site's is that within a sphere whose radius is about 0.4 of its atom's shortest bond.", "The values with spin–orbit coupling rest on a further run, with no atom moved and the spins started along c. All the others leave it out.", "The polarisation is averaged over about 0.1 eV."], "caution": "Some of these results are doubtful; see the notes after them.", "structure": {"cell": {"a": 3.534, "c": 8.813}, "sites": [["Hf", "2a", 0, 0, 0], ["Ag", "2a", 0, 0, 0.3274], ["Au", "2a", 0, 0, 0.6654]], "relaxed_in": "r²SCAN", "starting_structure": "a calculated one from the Open Quantum Materials Database"}, "values": {"magnetic_order": "ferromagnetic", "kind_of_order_is_decided_in_this_method": false, "net_moment_μB_per_formula_unit": 0.3, "magnetisation_T": 0.063, "site_moments_μB": {"Hf": 0.16}, "spin_polarisation_at_fermi_level_percent": 24, "with_spin_orbit": {"sizes_of_spin_moments_μB": {"Hf": 0.15}, "net_spin_moment_μB_per_formula_unit": 0.28}, "without_it_on_the_same_k_points": {"sizes_of_spin_moments_μB": {"Hf": 0.16}, "net_spin_moment_μB_per_formula_unit": 0.3}, "list_of_orders": [{"order": "parallel spins", "energy_meV_per_magnetic_atom": 0}, {"order": "spins opposed in all of the Hf–Hf pairs at 5.07 Å", "energy_meV_per_magnetic_atom": 1.3}, {"order": "no moments", "energy_meV_per_magnetic_atom": 13.5}]}, "ground_state": {"method": "r²SCAN", "program": "dft", "energy_above_hull_meV_per_atom": 75}, "notes_on_the_results": {"notes": ["By their coarse meshes of k-points, the list's energies can be several meV off.", "The magnetic order is undecided, since the lowest states are too close to rank with confidence. The values are for one of them. DFT often gives a metal weak moments that the real one lacks, so this one's may not be real.", "This is the lowest state found from five collinear starts. The list's distances and energies, per Hf, are from rougher runs with fewer k-points, on the structure relaxed from parallel spins. With the full k-points, and relaxed only where that promised a gain, the best other state lies 1.9 meV per Hf higher."]}}